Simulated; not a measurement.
{"formula": "CsGeBr3", "space_group": "R3m", "property": "relaxed structure and ground state", "method": {"name": "vdW-DF3-opt2", "program": "VASP 6.6.1", "in_general": "The crystal is relaxed with density functional theory in VASP, a plane-wave PAW code, using vdW-DF3-opt2, a nonlocal van der Waals functional, with spin. DFT starts from a learned potential's guess (PET-MAD or PET-OMat) where that lies near the starting structure, and from the starting structure too where the guess goes far. A few collinear magnetic orders are tried wherever a moment survives, and the relaxation keeps the starting symmetry unless such an order lowers it. All this is at 0 K, for perfectly ordered crystals, without zero-point energy, spin–orbit coupling or a Hubbard U. VASP gives the energies, forces and stresses, and our own optimiser moves the atoms and the cell, with the stress corrected for the finite cutoff."}, "structure": {"cell": {"a": 7.806, "c": 9.738}, "sites": [["Cs", "3a", 0, 0, 0], ["Ge", "3a", 0, 0, 0.4803], ["Br", "9b", 0.164, 0.836, 0.3394]], "relaxed_in": "vdW-DF3-opt2", "starting_structure": "a calculated one from the Materials Project", "before_relaxation": {"space_group": "R3m", "cell": {"a": 7.939, "c": 10.005}, "sites": [["Cs", "3a", 0, 0, 0], ["Ge", "3a", 0, 0, 0.4758], ["Br", "9b", 0.1589, 0.8411, 0.3452]]}}, "values": {"volume_Å3_per_atom": 34.26, "density_g_per_cm3": 4.32, "formation_energy_eV_per_atom": -1.158, "band_gap_eV": 0.78, "least_direct_gap_eV": 0.78, "magnetic_order": "none"}, "notes_on_the_results": {"notes": ["Relaxed CsGeBr₃: space group R3m, 5 atoms in the primitive cell, 34.26 Å³ per atom, 4.32 g/cm³", "Neighbours: Cs has 12 Br (6 at 3.90, 3 at 3.92 and 3 at 3.98 Å) [CsBr₁₂ cuboctahedron]. Ge has 6 Br (3 at 2.61 and 3 at 2.96 Å). Br has 2 Ge at 2.61 and 2.96 Å (172° apart) and 4 Cs (2 at 3.90, 1 at 3.92 and 1 at 3.98 Å).", "Formation energy: −1.158 eV per atom, from bcc Cs (space group Im-3m), Ge (space group Fd-3m) and solid Br₂ (space group Cmce).", "Magnetism: no moments survive from a start with parallel spins.", "Band gap (vdW-DF3-opt2): 0.78 eV, direct, at the zone-boundary point k = (0, 0, 1.5). Here k is in the reciprocal axes of the conventional cell."]}, "run_times": {"this_calculation": ["VASP, vdW-DF3-opt2 single point, 2 runs (5 atoms): 28 s (32 k-points, spin-polarised, light settings) and 33 s (112 k-points) on 16 vCPUs (AMD EPYC).", "The learned potential PET-OMat, finite-difference Hessian to precondition DFT's relaxation, 2 runs (5 atoms): 11 to 15 s each on 4 vCPUs (AMD EPYC).", "VASP, vdW-DF3-opt2 relaxation, 2 runs (5 atoms, 4 steps): 77 s (32 k-points) and 81 s (54 k-points) on 16 vCPUs.", "VASP, vdW-DF3-opt2 single point with band energies (5 atoms, 54 k-points, bands at 87 k-points): 52 s on 16 vCPUs (AMD EPYC).", "Together these used 74 vCPU-minutes."]}}